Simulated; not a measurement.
{"formula": "Sr3Al3NbSi2O14", "space_group": "P321", "property": "Bader charges", "method": {"name": "r²SCAN, with Bader's analysis of the density", "program": "our DFT code", "known_error": "In our tests on over 100 crystals, our DFT code's and VASP's mean charges of an element differed by 0.01 e in the median, and by about 0.3 e at most, in perchlorates, where our DFT code's match a calculation with all the electrons."}, "notes": ["Sites are numbered by element in the order of the structure's list, and are given only where an element's atoms differ by 0.05 e or more.", "A Bader charge is not an oxidation state: in a salt it's usually smaller, and in an alloy it also counts how the atoms share the space.", "Our own script averages the atoms' charges, and gives any maximum of the density on a bond between two like atoms of a non-metal or metalloid to those atoms.", "The remaining notes are on the crystal's structure and ground state.", "In a wide-gap oxide of Ti, V, Nb, Ta, Mo or W, the gap in r²SCAN is typically 0 to 15% below the measured edge of absorption, by our tests."], "values": {"mean_charges_e": {"Sr": 1.68, "Al": 2.57, "Nb": 2.93, "Si": 3.31, "O": -1.59}, "charges_of_unlike_sites_e": {"O1": -1.64, "O2": -1.48, "O3": -1.69}, "mean_basin_volumes_Å3": {"Sr": 17.0, "Al": 3.5, "Nb": 8.7, "Si": 2.8, "O": 15.6}}, "structure": {"cell": {"a": 8.229, "c": 5.009}, "sites": [["Sr", "3e", 0.426, 0, 0], ["Al", "3f", 0.7421, 0, 0.5], ["Nb", "1a", 0, 0, 0], ["Si", "2d", "1/3", "2/3", 0.4708], ["O", "2d", "1/3", "2/3", 0.7896], ["O", "6g", 0.1026, 0.2231, 0.7632], ["O", "6g", 0.1649, 0.6938, 0.3412]], "relaxed_in": "r²SCAN", "starting_structure": "a calculated one from the Materials Cloud three-dimensional crystals database, as copied in the data set Massive Atomic Diversity"}, "ground_state": {"method": "r²SCAN", "program": "our DFT code", "energy_above_hull_meV_per_atom": 0, "magnetic_order": "none"}, "run_times": {"this_property": ["Our DFT code, r²SCAN single point with Bader charges (23 atoms, 180 k-points): 26 s on 4 vCPUs (AMD EPYC)."]}}